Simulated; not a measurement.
{"formula": "Nb2PdSn", "space_group": "Immm", "property": "Mössbauer parameters", "of": {"nucleus": "119Sn"}, "method": {"name": "r²SCAN", "program": "dft", "known_error": "In our tests its isomer shifts missed 27 measured ones by 0.12 mm/s on average, and its splittings were typically a quarter off, and too large for tin(II)."}, "notes": ["The parameters are for atoms at rest. Velocities are for the γ ray of 23.87 keV. The splitting has the sign of eQVzz, for the excited level's tabulated quadrupole moment Q of −132 mb (Stone, IAEA, INDC(NDS)-0833, 2021).", "The isomer shift is against CaSnO₃ or SnO₂, from the density at the nucleus by a straight line that is fitted to the measured shifts of 27 sites. How well it ranks similar crystals hasn't been tested.", "Spin–orbit coupling is left out, which can move the gradients at and beside Sn. In our tests it moved some heavy elements' by next to nothing, and Bi's in Bi₂Se₃ by over half."], "values": {"sites": {"Sn": {"isomer_shift_mm_per_s": 1.44, "quadrupole_splitting_mm_per_s": 1.04, "Vzz_1e21_V_per_m2": -12.5, "asymmetry": 0.19, "Vzz_axis": "along c"}}}, "structure": {"cell": {"a": 3.786, "b": 4.104, "c": 9.087}, "sites": [["Nb", "4i", 0, 0, 0.2477], ["Pd", "2b", 0, 0.5, 0.5], ["Sn", "2d", 0.5, 0, 0.5]], "relaxed_in": "r²SCAN", "starting_structure": "a calculated one from the Alexandria database"}, "ground_state": {"method": "r²SCAN", "program": "dft", "energy_above_hull_meV_per_atom": 15, "magnetic_order": "none"}, "notes_on_the_results": {"notes": ["By Löwdin's projections, Sn's valence shell holds 1.25 s and 2.93 p electrons, of which the p orbital along the axis of Vzz holds 1.07 electrons, and the two across it 0.93 each on average. These counts move charge from anions to cations, so they compare only between sites with like neighbours, and to about 0.03 electron. In our tests an imbalance of under 0.2 electron followed the gradient poorly. In a few test crystals an s electron was worth about +3.6 mm/s of shift, and a p electron −0.4."]}, "run_times": {"this_property": ["r²SCAN single point with electric field gradients, 2 runs (4 atoms): 13 s (6,000 k-points) and 31 s (16,000 k-points) on 16 vCPUs (AMD EPYC).", "r²SCAN single point (4 atoms, 3,072 k-points): 32 s on 4 vCPUs (AMD EPYC).", "Together these used 14 vCPU-minutes."]}}